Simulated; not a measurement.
{"formula": "ZrTiNi2Cu2Al2", "space_group": "P-4m2", "property": "optical response and colour of a metal", "method": {"name": "r²SCAN", "program": "dft", "known_error": "In our tests on 21 metals, its reflectance near 633 nm missed the measured one by 4 percentage points in the median, but by 19 to 28 in copper, TiN and AuAl₂, and in an earlier test by 38 in VN."}, "notes": ["The spectrum is that of independent particles, without local fields or spin–orbit coupling. The free electrons' damping isn't calculated, but taken as 0.1 eV. The transitions between bands are smeared by 0.1 eV, and their lifetimes, which would smooth peaks and dips, are left out.", "A reflectance is a flat surface's at normal incidence, and the colour is that of its mirror reflection in daylight. They and ε are means over polarisations. The film is free-standing and has that mean ε, and the sunlight is AM1.5G. The sphere is far smaller than the wavelength, and a value for a range is a mean over photon energy.", "r²SCAN puts the filled d bands of Cu too high, so any transitions from them begin too low, in a true metal by some tenths of an eV.", "The lowest plasmon is taken as the first energy at which ε₁ rises through zero with an ε₂ under 2, or under 5 if that zero is sharp. The strongest peak of energy loss can lie far higher. Over 8 eV ε₁ often grazes zero, so the plasmon can be many eV wide, and another zero could have counted. Its energy hasn't been tested against measurement."], "structure": {"cell": {"a": 4.252, "c": 6.059}, "sites": [["Zr", "1a", 0, 0, 0], ["Ti", "1c", 0.5, 0.5, 0.5], ["Ni", "2g", 0, 0.5, 0.2662], ["Cu", "2g", 0, 0.5, 0.7305], ["Al", "1b", 0.5, 0.5, 0], ["Al", "1d", 0, 0, 0.5]], "relaxed_in": "r²SCAN", "starting_structure": "a calculated one from the Open Quantum Materials Database"}, "values": {"unscreened_plasma_energy_of_free_electrons_eV": 3.36, "least_unscreened_plasma_energy_over_polarisations_eV": 3.31, "polarisation_of_plasmon_and_onset": "none, as they are those of the mean ε", "lowest_plasmon_eV": 15.62, "interband_onset_eV": null, "reflectance_percent": {"450 nm": 44, "550 nm": 44, "633 nm": 41, "650 nm": 41}, "permittivity_at_633_nm": {"ε1": 5.7, "ε2": 13}, "interband_ε2": {"0.5 eV": 14, "0.75 eV": 50, "1 eV": 43, "1.25 eV": 30, "1.5 eV": 21, "2 eV": 13, "3 eV": 14, "5 eV": 10}, "colour_CIELAB": {"L*": 72, "a*": -1, "b*": -1, "C*": 2}, "sunlight_absorbed_by_an_opaque_piece_percent": 48, "daylight_through_a_10_nm_film_percent": 30, "width_of_hyperbolic_range_eV": 0.0, "absorption_of_a_small_sphere_in_water_um2_per_um3": {"400 to 700 nm": 13, "700 to 1350 nm": 6.3}, "mean_interband_ε2_from_800_to_2500_nm": 35}, "ground_state": {"method": "r²SCAN", "program": "dft", "energy_above_hull_meV_per_atom": 20, "magnetic_order": "none"}, "notes_on_the_results": {"notes": ["The free electrons' plasma energy is 3.36 eV (3.4 across c and 3.3 along c). The mean ε₁ first rises through zero at 0.46 eV, but with an ε₂ of 22 that is too damped to count as a plasmon. The lowest zero that is sharp, or has little loss, is the plasmon at 15.62 eV.", "Up to 8 eV, the mean ε₂ of the transitions between bands has local peaks of 51 at 0.8 eV and 18 at 3.8 eV. It is already over 1 at 0.3 eV, the lowest energy that is looked at, so no onset is given. A clear window, in which it stays under 1 just above the plasmon, is looked for only where the plasmon lies under 5 eV.", "Between 0.5 and 5 eV, a small sphere of it in water absorbs with its most prominent peak at 1.76 eV, where its cross-section for each volume is 13 μm² per μm³ and ε is 1.3 + 13i. By 5 eV that cross-section has risen further, to 52. The sphere's plasmon needs ε₁ near −3.5 and a small ε₂.", "From 3.93 eV to 4.14 eV, ε₁ is negative for one polarisation and positive for another. But to count as hyperbolic it has to be larger in size than ε₂ in both, and no such range is 0.05 eV wide. Within that stretch it comes nearest at 4.03 eV, where ε is 0.90 + 17i across c and −0.82 + 15i along c."]}, "run_times": {"this_property": ["r²SCAN single point with independent-particle optics (8 atoms, 490 k-points, 245-point k-mesh for the optics, 109 bands, k·p interpolation between the k-points): 81 s on 4 vCPUs (Intel Xeon)."]}}